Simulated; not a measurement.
{"formula": "SnNSe", "space_group": "P2_1/c", "property": "band gap under pressure", "method": {"name": "r²SCAN+rVV10, from cells of slightly less and more volume with the shape and atoms relaxed, at 0 K", "program": "dft", "known_error": "In our tests of r²SCAN on nine mostly stiff crystals without moments, the gap's dE/d ln V was on average 1.0 eV from the measured one and its dE/dP 7 meV per GPa, though a soft crystal's error per GPa can be many times that."}, "notes": ["Its molecules, chains or layers are only weakly bound to one another, so the modulus, and any slope per GPa, is rough.", "The slopes leave out spin–orbit coupling, which can change them.", "The remaining notes are on the crystal's structure and ground state.", "The gap in r²SCAN+rVV10 is typically 20 to 30% too narrow, by our tests."], "caution": "Some of these results are doubtful; see the notes after them.", "values": {"gap_slope_with_pressure_meV_per_GPa": 1.7, "gap_slope_with_log_volume_eV": -0.02, "least_direct_gap_slope_with_log_volume_eV": -0.3, "hydrostatic_bulk_modulus_GPa": 10.5}, "structure": {"cell": {"a": 9.524, "b": 4.226, "c": 8.498, "beta": 76.77}, "sites": [["Sn", "4e", 0.1586, 0.2511, 0.3359], ["N", "4e", 0.5112, 0.0767, 0.9466], ["Se", "4e", 0.1302, 0.7504, 0.5918]], "relaxed_in": "r²SCAN+rVV10", "starting_structure": "a calculated one from the Alexandria database"}, "ground_state": {"method": "r²SCAN+rVV10", "program": "dft", "energy_above_hull_meV_per_atom": 73, "band_gap_eV": 1.22, "band_gap_with_spin_orbit_eV": 1.16, "magnetic_order": "none"}, "notes_on_the_results": {"notes": ["With 2% less and more volume (steps of 0.02 in ln V), and the shape and atoms relaxed, the pressure changes by +0.23 and −0.19 GPa, which is a bulk modulus of 10.5 GPa. Each 1% of volume changes a by 0.70%, b by 0.18% and c by 0.12%, and the angles too.", "The r²SCAN+rVV10 gap changes by −1 meV when squeezed and by −1 meV when stretched, so dE/d ln V is −0.02 eV and dE/dP is 1.7 meV per GPa. The two sides differ, so that slope is rough.", "The least direct gap changes by +5 meV when squeezed and by −7 meV when stretched, so its dE/d ln V is −0.30 eV and its dE/dP is 28.1 meV per GPa.", "Its elastic constants didn't settle whether the structure is mechanically stable, and these results are for it with its symmetry kept.", "A slope of under 1 eV in the volume is within the method's error, so even its sign is unsure.", "The remaining notes are on the crystal's structure and ground state.", "The crystal's relaxation moved far from the starting structure."]}, "run_times": {"this_property": ["r²SCAN+rVV10 relaxation in a fixed cell, 9 runs (12 atoms, 120 k-points): from 15 s (2 steps) to 63 s (6 steps) on 16 vCPUs (Intel Xeon), summing to 4.5 min.", "r²SCAN+rVV10 single point with band energies, 3 runs (12 atoms, 30 k-points): from 9 s (bands at 61 k-points) to 19 s (bands at 50 k-points) on 16 vCPUs (Intel Xeon), summing to 39 s.", "Together these used 82 vCPU-minutes."]}}